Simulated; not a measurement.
{"formula": "Cu2HgSiS4", "space_group": "Pmn2_1", "property": "point defect", "of": {"defect": "Cu on Hg's site"}, "method": {"name": "HSE06 supercell at one k-point, with the atoms held where r²SCAN left them after a search in PBEsol, and corrected for its size", "program": "VASP 6.6.1, with our DFT code for the band gap and the permittivities, and pydefect 0.10.1 for the correction", "known_error": "This sort of defect wasn't checked systematically, but donors' levels deeper than 0.1 eV were 0.3 eV from measured ones on average, and anion vacancies' 0.5 eV."}, "notes": ["Charges from +1 to −3 were calculated, in a supercell of 64 atoms whose images lie 11.8 Å apart. There, at one mean-value k-point, away from Γ, VASP relaxed 14 defect structures with PBEsol, and then, with r²SCAN, the best at each charge that the defect held. A relaxation stops, often at its first step in the second functional, once it is predicted to gain under 4 meV more in the first or 8 meV in the second, and that gain is counted. One that runs out of steps may have up to 50 meV left. The size correction (after Kumagai and Oba) uses a static permittivity of 10.2 to 15.0 by axis.", "Where Cu has a partly filled d or f shell, its levels are less sure, since its structures and spins are r²SCAN's, and a hybrid too can misplace such a shell.", "The remaining notes are on the crystal's structure and ground state.", "r²SCAN puts Cu's and Ag's filled d levels too high, so such a compound's gap is typically 0.6 to 1.1 eV too narrow, and can close."], "caution": "Some of these results are doubtful; see the notes after them.", "structure": {"cell": {"a": 7.609, "b": 6.447, "c": 6.266}, "sites": [["Cu", "4b", 0.2489, 0.1734, 0], ["Hg", "2a", 0, 0.3478, 0.4948], ["Si", "2a", 0, 0.6813, 0.0055], ["S", "2a", 0, 0.3576, 0.0893], ["S", "2a", 0, 0.7116, 0.6647], ["S", "4b", 0.2228, 0.8407, 0.1362]], "relaxed_in": "r²SCAN", "starting_structure": "a calculated one from the Materials Project"}, "values": {"host_band_gap_eV": 1.64, "stable_charges": [0, -1], "transition_levels": [{"charges": "0/-1", "above_valence_band_eV": null, "below_conduction_band_eV": null}]}, "ground_state": {"method": "r²SCAN", "program": "our DFT code", "energy_above_hull_meV_per_atom": 0, "magnetic_order": "none"}, "notes_on_the_results": {"notes": ["VASP then ran HSE06 on two of the defect's structures and on the perfect cell, with the atoms held. Those are the states that were stable in r²SCAN or might become so, and the hybrid hasn't tested any other charge. The valence-band top is the perfect cell's highest level, moved by r²SCAN's step from its k-point to the true top, and the gap of 1.6 eV is HSE06's by our DFT code. These values leave out spin–orbit coupling, which hardly changes the ground state's gap.", "A carrier is widely spread in the hybrid. In so small a cell its exchange with itself and the size correction then make its level too deep, so that isn't settled. In our tests such acceptors came out 0.15 to 0.35 eV deeper than measured.", "As the Fermi level rises through the gap, the defect's charge goes from 0 to −1. (0/−1) isn't settled, and came out 0.20 eV above the valence-band top and 1.43 eV below the conduction-band bottom. No positive state was found to be stable in the gap.", "Counting from the valence-band top, the study from r²SCAN's energies, in the same gap, has (0/−1) shallow, about 0.065 eV from the valence-band top by a hydrogen-like model.", "At a charge of −1, it has 4 S at 2.32 to 2.40 Å, where Hg had 4 S at 2.54 to 2.59 Å. At a charge of 0, with one unpaired electron and 42% of the atoms' spin on seven Cu and one S, it has 4 S at 2.33 to 2.38 Å, where Hg had 4 S at 2.54 to 2.59 Å.", "At a charge of 0 a carrier has a wide orbital, which in so small a cell gains up to 0.11 eV too much by exchange with itself, so it may be bound that much less.", "Places off the site weren't searched at a charge of −1, and so small an ion may lie lower at one. Only the nearest neighbours are listed, so longer bonds may be left out."]}, "run_times": {"this_property": ["Our DFT code, r²SCAN single point (16 atoms, 36 k-points): 13 s on 4 vCPUs (AMD EPYC).", "Our DFT code, HSE06 single point with band energies (16 atoms, 54 k-points, bands at 2 k-points): 2.4 min on 16 vCPUs (AMD EPYC).", "Our DFT code, r²SCAN single point with band energies (16 atoms, 64 k-points, bands at 4 k-points): 13 s on 4 vCPUs (AMD EPYC).", "Our DFT code, r²SCAN DFPT Γ-point phonons, permittivity and Born charges with their ground state (16 atoms, 120 k-points, 504-point k-mesh for the density and further k-points of its own for the field's response): 3.1 min on 16 vCPUs (AMD EPYC).", "pydefect, finite-size charge corrections, 15 runs: 2 to 3 s each on 4 vCPUs, summing to 32 s.", "Its runs, timed or not, include those on the perfect crystal, and the semilocal search for the defect's structures."]}}